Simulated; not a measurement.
{"material": "amorphous SiO₂/largely crystalline HfO₂ with an oxide layer of 50% Ca and 50% Na", "family": "dipole layers between amorphous silica and largely crystalline hafnia", "design": {"dopant": "Na", "codopant": "Ca", "share": 50}, "added_cations_1e14_per_cm2": {"Ca": 3.63, "Na": 3.63}, "method": "Learned potentials made this structure. NEP89 quenched the two films, and PET-MAD relaxed them, and then, with every mass set to 25 u, melted the middle of the stack at 5000 K, held it at 3200 K for 4.5 ps, cooled it to 1400 K in 9 ps and then to 100 K, and relaxed it. r²SCAN at 500 eV (PAW, Γ point, dipole correction) then relaxed it for up to 12 steps, towards 0.12 eV/Å. Atoms tagged 0 stayed where the potentials put them, and those tagged 2 moved as one body. The undoped stacks' and crystalline oxides' values were calculated beforehand in the DFT code, with the same PAW files. A threshold shift is the vacuum step of a blank, which is the same stack with a layer of HfO₂, less this stack's.", "check_against_measurements": "This method missed its check: for six elements, differences between mean shifts were 0.32 V off, where 0.25 was allowed and predicting no change gives 0.44. That supports a large change's direction, and not its size. The other quantities are unchecked. No measured shift was compared for Ca. No measured shift was compared for Na.", "limits": "There is no silicon channel, gate metal or fixed charge, and the layer was put at the interface by hand. The potentials have no explicit long-range electrostatics. PET-MAD's energies favour large dipoles more than r²SCAN's do, so it probably exaggerates differences between layers. The slab's free faces can set its gap. The melt's height is fixed by an assumed volume for each oxide, which the added thickness mostly repeats.", "note": "This is one small glass. Its step scatters from glass to glass by 0.6 to 1.2 V, depending on the layer, so only the mean of many is a prediction. A state's shares are as the DFT code divides it among the atoms, and another division would give other shares.", "zero_of_the_shifts": "The blank only adds HfO₂ to HfO₂, which should shift nothing, yet its vacuum step lies 0.26 ± 0.05 V from that of the stack with no layer, for an unknown cause. So the zero of these shifts is unsure by about that much, and those from the blank were mostly more negative than the measured ones.", "threshold_shift_of_all_cells_V": {"mean": -1.185, "standard_error": 0.087, "cells": 128, "mean_from_the_stack_with_no_layer": -0.92}, "r2SCAN": {"vacuum_step_hafnia_less_silica_eV": -0.295, "slab_gap_eV": 4.347, "highest_filled_state_shares": {"O": 0.95, "Si": 0.0, "Hf": 0.04, "Ca": 0.01, "Na": 0.0}, "lowest_empty_state_shares": {"O": 0.5, "Si": 0.01, "Hf": 0.39, "Ca": 0.03, "Na": 0.07}, "threshold_shift_V": -1.093, "largest_force_left_eV_per_angstrom": 0.26, "dopants": {"Ca": {"effective_coordination_number": 4.88, "oxygen_bond_angstrom": 2.391, "share_of_its_oxygens_on_Si": 0.39, "share_of_its_oxygens_on_Hf": 0.78}, "Na": {"effective_coordination_number": 4.59, "oxygen_bond_angstrom": 2.347, "share_of_its_oxygens_on_Si": 0.45, "share_of_its_oxygens_on_Hf": 0.7}}, "Si_O_Si_bridges": 44, "oxygens_on_one_Si": 8, "O_O_bonds": 0}, "structure_from_the_learned_potentials": {"cell_angstrom": [10.5, 10.5, 28.0], "elements": "O O O Si O O Si Si O O O O O O Si O O Si Si O O O Si O O Si Si Si Si O O O Si Si O O O O O O O O O Si O Si O O O O O O Si Si Si O Si O Si O Si O O Si O Si Si O O O O O O O Hf O O O Hf O O O Hf O O O O Hf Hf Hf O Hf Hf Hf O Hf Hf O Hf O Hf Hf O O O Hf Hf O O O O O Hf O O O Hf O O O Hf Hf O Hf O Hf Hf O O O O O O O O O Hf O O O O O O O Ca Na O O Ca Na O Ca O Na O Na Ca O", "tags": "00101011101100111000011000001111010101111000110011001100011111110000110021212221121112122211212111211121221221111212221222212111111222112222121211111111111111", "positions_angstrom": [[1.993, 1.491, 8.697], [4.124, 2.274, 7.3], [1.112, 0.878, 14.227], [9.264, 4.665, 5.776], [6.969, 0.096, 11.986], [5.684, 2.677, 5.269], [4.556, 9.985, 9.324], [3.774, 3.774, 11.203], [7.555, 1.088, 9.694], [8.797, 4.752, 7.331], [9.14, 6.221, 11.086], [0.742, 5.752, 9.509], [2.145, 7.383, 7.76], [10.11, 0.345, 8.452], [6.682, 4.358, 10.951], [8.836, 9.537, 10.384], [3.311, 3.409, 9.676], [0.971, 0.713, 7.69], [4.201, 2.12, 5.694], [4.209, 0.537, 5.332], [8.827, 8.846, 5.786], [4.882, 0.953, 10.102], [8.636, 10.494, 9.07], [0.707, 1.694, 6.407], [6.186, 9.282, 5.765], [2.077, 8.446, 6.528], [9.853, 7.606, 6.095], [4.667, 9.713, 6.153], [6.365, 0.344, 10.508], [2.906, 6.199, 13.999], [7.883, 3.442, 11.581], [6.826, 4.537, 9.313], [0.854, 7.152, 8.725], [9.299, 2.954, 10.865], [7.365, 2.613, 7.4], [3.45, 5.315, 11.479], [4.688, 10.034, 7.742], [3.122, 9.542, 9.869], [1.031, 6.113, 12.193], [0.935, 8.235, 9.945], [3.472, 0.331, 13.284], [10.065, 7.369, 7.722], [2.804, 2.816, 5.121], [7.881, 3.848, 8.317], [5.917, 9.339, 9.941], [8.284, 9.474, 11.956], [1.689, 9.894, 7.132], [1.978, 3.761, 7.398], [0.024, 3.976, 11.267], [6.671, 5.745, 11.727], [3.549, 8.567, 5.852], [7.71, 10.076, 7.789], [1.974, 10.214, 13.498], [0.098, 5.568, 11.001], [2.926, 2.761, 8.267], [8.186, 3.61, 5.103], [1.425, 3.113, 6.013], [2.961, 7.772, 11.768], [8.022, 6.492, 12.289], [7.623, 8.044, 12.165], [2.624, 6.324, 12.433], [9.678, 1.646, 11.653], [9.095, 9.904, 13.253], [2.095, 8.811, 10.909], [9.304, 6.249, 5.359], [7.235, 2.443, 5.777], [7.643, 9.903, 6.178], [7.726, 0.898, 5.487], [9.06, 3.19, 9.279], [3.094, 2.849, 12.318], [0.268, 4.088, 5.442], [0.856, 7.983, 5.544], [8.349, 4.873, 22.845], [9.718, 8.302, 19.292], [1.805, 3.12, 22.469], [3.558, 1.108, 15.993], [8.347, 1.373, 22.84], [0.334, 10.121, 21.083], [9.72, 8.37, 21.37], [4.685, 1.467, 19.24], [1.622, 8.079, 18.448], [0.332, 3.122, 21.081], [3.968, 10.203, 18.434], [6.102, 9.915, 18.033], [9.754, 4.768, 19.217], [3.056, 10.128, 20.885], [4.299, 8.356, 19.286], [1.806, 10.121, 22.471], [1.806, 6.619, 22.464], [7.056, 6.62, 22.472], [7.516, 7.809, 16.274], [6.637, 2.177, 16.032], [4.472, 8.373, 21.367], [0.422, 9.84, 18.394], [3.1, 8.373, 22.837], [7.798, 0.066, 18.849], [0.098, 6.534, 18.563], [7.328, 4.425, 18.286], [7.052, 3.12, 22.469], [2.253, 3.115, 15.026], [5.692, 3.364, 18.739], [1.592, 1.414, 16.236], [0.657, 1.372, 22.897], [2.086, 0.593, 18.302], [3.1, 4.87, 22.835], [9.72, 1.371, 21.369], [3.819, 2.075, 14.223], [5.909, 8.374, 22.897], [5.582, 3.12, 21.079], [1.753, 5.382, 18.505], [8.957, 9.91, 17.526], [7.107, 0.301, 15.415], [9.054, 3.15, 18.132], [3.058, 6.622, 20.881], [1.936, 8.843, 14.34], [5.584, 6.622, 21.082], [4.467, 1.37, 21.369], [0.659, 4.874, 22.895], [8.522, 6.035, 13.714], [8.308, 10.121, 20.886], [7.055, 10.121, 22.469], [9.718, 4.871, 21.37], [8.35, 8.371, 22.843], [6.155, 9.146, 16.051], [0.659, 8.368, 22.896], [3.263, 6.667, 18.628], [3.457, 7.838, 15.191], [0.401, 2.835, 17.19], [3.404, 6.444, 16.663], [9.634, 1.296, 19.217], [5.22, 8.209, 14.556], [8.306, 6.621, 20.887], [0.334, 6.62, 21.075], [5.908, 4.871, 22.894], [5.156, 3.165, 16.905], [4.573, 5.021, 19.213], [4.471, 4.871, 21.365], [5.906, 1.37, 22.896], [3.053, 3.116, 20.882], [3.098, 1.372, 22.845], [8.315, 3.215, 16.06], [8.304, 3.124, 20.885], [7.282, 1.89, 18.17], [5.586, 10.122, 21.076], [9.445, 9.021, 15.37], [2.564, 1.176, 10.929], [4.095, 9.102, 16.72], [5.36, 3.514, 11.244], [8.147, 5.685, 15.811], [1.713, 3.087, 19.124], [1.481, 9.915, 11.923], [8.11, 1.524, 13.318], [0.641, 10.114, 16.47], [6.905, 6.522, 19.089], [5.799, 2.462, 14.24], [0.887, 2.842, 13.063], [1.681, 4.97, 16.098], [10.202, 6.279, 16.686]]}, "structure_after_r2SCAN": {"cell_angstrom": [10.5, 10.5, 28.0], "elements": "O O O Si O O Si Si O O O O O O Si O O Si Si O O O Si O O Si Si Si Si O O O Si Si O O O O O O O O O Si O Si O O O O O O Si Si Si O Si O Si O Si O O Si O Si Si O O O O O O O Hf O O O Hf O O O Hf O O O O Hf Hf Hf O Hf Hf Hf O Hf Hf O Hf O Hf Hf O O O Hf Hf O O O O O Hf O O O Hf O O O Hf Hf O Hf O Hf Hf O O O O O O O O O Hf O O O O O O O Ca Na O O Ca Na O Ca O Na O Na Ca O", "tags": "00101011101100111000011000001111010101111000110011001100011111110000110021212221121112122211212111211121221221111212221222212111111222112222121211111111111111", "positions_angstrom": [[1.993, 1.491, 8.697], [4.124, 2.274, 7.3], [0.923, 1.09, 13.997], [9.264, 4.665, 5.776], [7.133, 0.06, 11.988], [5.684, 2.677, 5.269], [4.586, 10.003, 9.337], [3.878, 3.772, 11.167], [7.57, 1.069, 9.696], [8.797, 4.752, 7.331], [9.189, 6.135, 11.086], [0.764, 5.725, 9.452], [2.145, 7.383, 7.76], [10.11, 0.345, 8.452], [6.802, 4.245, 11.013], [8.838, 9.43, 10.273], [3.354, 3.399, 9.664], [0.971, 0.713, 7.69], [4.201, 2.12, 5.694], [4.209, 0.537, 5.332], [8.827, 8.846, 5.786], [4.918, 0.943, 10.155], [8.642, 10.484, 9.057], [0.707, 1.694, 6.407], [6.186, 9.282, 5.765], [2.077, 8.446, 6.528], [9.853, 7.606, 6.095], [4.667, 9.713, 6.153], [6.413, 0.326, 10.562], [2.932, 6.249, 13.883], [8.012, 3.299, 11.552], [6.899, 4.535, 9.381], [0.854, 7.152, 8.725], [9.373, 2.816, 10.75], [7.365, 2.613, 7.4], [3.597, 5.34, 11.395], [4.688, 10.034, 7.742], [3.133, 9.561, 9.836], [1.111, 5.938, 12.116], [0.929, 8.228, 9.938], [3.352, 0.341, 13.372], [10.065, 7.369, 7.722], [2.804, 2.816, 5.121], [7.881, 3.848, 8.317], [5.933, 9.338, 9.958], [8.319, 9.337, 11.839], [1.689, 9.894, 7.132], [1.978, 3.761, 7.398], [0.076, 3.872, 11.152], [6.79, 5.57, 11.886], [3.549, 8.567, 5.852], [7.71, 10.076, 7.789], [1.795, 10.328, 13.44], [0.13, 5.465, 10.93], [2.926, 2.761, 8.267], [8.186, 3.61, 5.103], [1.425, 3.113, 6.013], [2.93, 7.79, 11.722], [8.081, 6.489, 12.273], [7.532, 7.961, 11.956], [2.681, 6.3, 12.316], [9.847, 1.467, 11.384], [9.298, 9.567, 13.076], [2.089, 8.854, 10.867], [9.304, 6.249, 5.359], [7.235, 2.443, 5.777], [7.643, 9.903, 6.178], [7.726, 0.898, 5.487], [9.091, 3.145, 9.194], [3.162, 2.891, 12.294], [0.268, 4.088, 5.442], [0.856, 7.983, 5.544], [8.384, 5.207, 22.497], [9.759, 8.557, 18.984], [1.84, 3.454, 22.121], [3.43, 1.216, 16.045], [8.382, 1.708, 22.493], [0.369, 10.456, 20.736], [9.755, 8.705, 21.022], [4.622, 1.82, 18.889], [1.649, 8.438, 18.104], [0.367, 3.457, 20.734], [3.881, 10.662, 17.894], [5.992, 10.682, 17.323], [9.784, 5.097, 18.88], [3.092, 10.462, 20.538], [4.402, 8.792, 18.898], [1.841, 10.455, 22.123], [1.841, 6.954, 22.117], [7.092, 6.955, 22.125], [7.344, 7.81, 16.296], [6.688, 2.048, 15.863], [4.507, 8.707, 21.019], [0.258, 10.173, 18.171], [3.135, 8.707, 22.489], [7.603, 0.396, 18.618], [0.165, 6.843, 18.259], [7.353, 4.755, 17.878], [7.088, 3.455, 22.122], [2.276, 3.259, 14.934], [5.66, 3.709, 18.344], [1.414, 1.693, 16.09], [0.692, 1.706, 22.549], [1.909, 0.939, 18.056], [3.135, 5.205, 22.487], [9.755, 1.705, 21.022], [3.817, 2.119, 14.199], [5.944, 8.709, 22.55], [5.617, 3.454, 20.731], [1.823, 5.742, 18.181], [8.707, 10.086, 17.377], [7.322, 0.28, 14.99], [9.023, 3.429, 17.914], [3.094, 6.957, 20.533], [1.753, 8.965, 14.312], [5.619, 6.957, 20.735], [4.502, 1.705, 21.022], [0.694, 5.208, 22.547], [8.645, 6.314, 13.736], [8.343, 10.456, 20.538], [7.09, 10.456, 22.121], [9.753, 5.206, 21.022], [8.385, 8.705, 22.495], [6.218, 9.247, 15.697], [0.694, 8.703, 22.548], [3.318, 7.109, 18.294], [3.512, 8.024, 14.881], [0.35, 3.204, 16.947], [3.496, 6.685, 16.366], [9.598, 1.535, 18.874], [5.284, 8.338, 14.194], [8.342, 6.956, 20.539], [0.369, 6.955, 20.728], [5.943, 5.205, 22.546], [5.233, 3.32, 16.533], [4.601, 5.379, 18.852], [4.506, 5.205, 21.017], [5.941, 1.705, 22.548], [3.088, 3.451, 20.534], [3.134, 1.707, 22.497], [8.318, 3.161, 15.813], [8.339, 3.459, 20.537], [7.268, 2.268, 18.048], [5.621, 10.456, 20.729], [9.653, 8.651, 15.208], [2.444, 1.261, 10.914], [4.174, 9.243, 16.347], [5.442, 3.446, 11.224], [7.986, 5.719, 15.729], [1.744, 3.499, 18.811], [1.464, 9.968, 11.845], [8.778, 1.224, 13.411], [0.355, 10.463, 16.238], [6.985, 6.907, 18.644], [5.732, 2.354, 14.137], [1.056, 3.234, 13.038], [1.765, 5.245, 15.857], [10.201, 6.677, 16.374]]}, "run_times": ["melt and quench of 2 cells with the learned potential PET-MAD, 64 runs (158 atoms): 2,185 to 5,118 s each on 4 vCPUs (AMD EPYC, Intel Xeon).", "r²SCAN relaxation, 128 runs (158 atoms): 114 to 1,376 s each on 16 vCPUs (AMD EPYC, Intel Xeon).", "HSE06 single point, 4 runs (158 atoms): 381 to 628 s each on 16 vCPUs (AMD EPYC)."]}